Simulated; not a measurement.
{"formula": "Li3Y2PuTe6", "space_group": "C2/m", "property": "band gap", "method": {"name": "HSE06, without phonons or spin–orbit coupling", "program": "dft", "known_error": "We have no test on such magnets, and in our tests on four magnetic dioxides of actinides HSE06 missed the measured gap by 0.3 eV on average."}, "notes": ["Whether the gap is direct is judged in the zone of the magnetic cell, which is twice as large as the crystal's primitive cell and folds its bands.", "HSE06 with spin–orbit coupling isn't set up here for magnets.", "Spin–orbit coupling, which is left out, splits a partly filled f shell, and may change this gap markedly.", "The remaining notes are on the crystal's structure and ground state.", "A partly filled 5f shell has several states in r²SCAN, and a calculation can end in one that is up to 0.1 eV per atom above the lowest, with another gap and another ranking of the magnetic orders.", "r²SCAN+rVV10 can choose the wrong magnetic order, or give one to a crystal that really has none."], "caution": "The crystal's structure or ground state is in some doubt; see the notes after the results.", "structure": {"cell": {"a": 7.562, "b": 13.067, "c": 7.436, "beta": 109.61}, "sites": [["Li", "2a", 0, 0, 0], ["Li", "4g", 0, 0.3332, 0], ["Y", "4h", 0, 0.1667, 0.5], ["Pu", "2d", 0, 0.5, 0.5], ["Te", "4i", 0.2461, 0, 0.757], ["Te", "8j", 0.2459, 0.1692, 0.2438]], "relaxed_in": "r²SCAN+rVV10", "starting_structure": "a calculated one from the Alexandria database"}, "values": {"band_gap_eV": 1.57, "gap_type": "indirect", "least_direct_gap_eV": 1.8, "band_gap_with_spin_orbit_eV": null}, "ground_state": {"method": "r²SCAN+rVV10", "program": "dft", "energy_above_hull_meV_per_atom": 2, "band_gap_eV": 0.79, "band_gap_with_spin_orbit_eV": 0.73, "magnetic_order": "antiferromagnetic", "kind_of_order_is_decided_in_this_method": false}, "notes_on_the_results": {"notes": ["The remaining notes are on the crystal's structure and ground state.", "The ground state's moments on plutonium are the spins alone, without the orbital moments that spin–orbit coupling brings. The real moments on plutonium, and their order, may be quite different, or they may vanish.", "The magnetic order is undecided, since the lowest states are too close to rank with confidence.", "The gap depends on the order: in r²SCAN+rVV10 and on the same k-points, another state, with a net moment of 5.0 μB per formula unit, has a gap that is 0.18 eV narrower."]}, "run_times": {"this_property": ["HSE06 single point with band energies, 2 runs (24 atoms, 12 k-points, bands at 6 k-points, spin-polarised): 14 to 15 min each on 32 vCPUs (Intel Xeon).", "PBEsol+U single point, 2 runs (24 atoms, 4 k-points, spin-polarised): 14 to 91 s each on 4 vCPUs (AMD EPYC).", "PBEsol+U single point (24 atoms, 4 k-points, spin-polarised): 78 s on 16 vCPUs (Intel Xeon).", "PBEsol+U search for the lowest filling of the orbitals (24 atoms, 4 k-points, spin-polarised, light settings): 1.7 min on 4 vCPUs (AMD EPYC).", "Together these used 16 vCPU-hours."]}}